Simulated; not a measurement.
{"formula": "CaAlCl5", "space_group": "C2/c", "property": "spin–orbit splittings at the band edges", "method": {"name": "r²SCAN with spin–orbit coupling", "program": "dft", "known_error": "In our tests on 11 semiconductors with no atom heavier than tellurium, r²SCAN's split-off energies were typically 5% under the measured ones (in Carrier and Wei, arXiv:cond-mat/0403409), while its gaps are usually too narrow, and its spin splittings have had only one test against measurement (Sakano et al., arXiv:1205.3005)."}, "notes": ["The bands, and so the gap, were made self-consistent with spin–orbit coupling, with no atom moved.", "The crystal has an inversion, which with time reversal keeps every level twofold, so no band's spins are split.", "The remaining notes are on the crystal's structure and ground state.", "The gap of a halide in r²SCAN+rVV10 is typically 25 to 35% too narrow, by our tests."], "structure": {"cell": {"a": 10.125, "b": 9.219, "c": 9.96, "beta": 119.11}, "sites": [["Ca", "4a", 0, 0, 0], ["Al", "4e", 0, 0.4201, 0.25], ["Cl", "4e", 0, 0.9149, 0.25], ["Cl", "8f", 0.0258, 0.2942, 0.4431], ["Cl", "8f", 0.1926, 0.4393, 0.8309]], "relaxed_in": "r²SCAN+rVV10", "starting_structure": "a calculated one from the Alexandria database"}, "values": {"r²SCAN_gap_without_the_coupling_eV": 5.75, "r²SCAN_gap_with_the_coupling_eV": 5.74, "valence_top_at": "Γ", "conduction_bottom_at": "Γ", "valence_spin_splitting_meV": 0, "valence_spin_splitting_coefficient_α_eV_Å": 0, "conduction_spin_splitting_meV": 0, "conduction_spin_splitting_coefficient_α_eV_Å": 0}, "ground_state": {"method": "r²SCAN+rVV10", "program": "dft", "energy_above_hull_meV_per_atom": 55, "magnetic_order": "none"}, "notes_on_the_results": {"notes": ["Without the coupling, neither edge is a threefold level that lies clear of the other bands, so no split-off energy is given."]}, "run_times": {"this_property": ["r²SCAN single point (14 atoms, 30 k-points): 18 s on 4 vCPUs (Intel Xeon).", "r²SCAN single point (14 atoms, 120 k-points): 8 s on 16 vCPUs (Intel Xeon).", "r²SCAN single point with band energies (14 atoms, 30 k-points, bands at 72 k-points): 12 s on 16 vCPUs (Intel Xeon).", "r²SCAN single point with band energies (14 atoms, 30 k-points, bands at 16 k-points): 10 s on 4 vCPUs (AMD EPYC).", "r²SCAN+SOC single point with band energies (14 atoms, 30 k-points, with a search for the band edges over many further k-points): 41 s on 16 vCPUs (Intel Xeon).", "Together these used 18 vCPU-minutes."]}}